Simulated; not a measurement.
{"formula": "Ra6Ru3O12Cl2", "space_group": "P-3m1", "property": "relaxed structure and formation energy", "method": {"name": "r²SCAN", "program": "dft", "known_error": "On oxides and halides in our tests, it missed measured formation enthalpies by 0.07 eV per atom and volumes by 1% on average."}, "notes": ["A learned potential took the relaxation's first steps, and DFT finished it. No distortion of lower symmetry was looked for, except any that an order of spins or orbitals brings, so the crystal may be unstable against one.", "The values with spin–orbit coupling rest on a further run, with no atom moved and the spins started along c. All the others leave it out.", "The hull is built from a list of measured and predicted phases of these elements, in the same method. Most of those were relaxed by a learned potential and then loosely by DFT, which in a few left the potential's cell as it was.", "In our tests the cohesive energies of 22 transition metals missed by 0.4 eV per atom on average, and a compound carries its elements' errors in proportion.", "A label such as Ra1 counts that element's sites, in the structure's order.", "The formation energy is relative to bcc Ra, hcp Ru, O₂ molecules and Cl₂ molecules.", "Our list of phases has no other structure of this formula, so none was compared.", "Nearly all the compounds of Ra from which the hull is built are copies of like elements' compounds, so a missing competing phase is likelier than usual.", "Radium has no stable isotope, so this crystal is radioactive.", "Its gap is called direct or indirect in the zone of the magnetic cell, which is twice as large as the crystal's primitive cell and folds its bands.", "The magnetic orders were compared without spin–orbit coupling, which is strong on Ru, and can change which is lowest.", "r²SCAN can choose the wrong magnetic order, or give one to a crystal that really has none."], "caution": "Some of these results are doubtful; see the notes after them.", "values": {"formation_energy_eV_per_atom": -2.245, "energy_above_hull_meV_per_atom": 7, "cohesive_energy_eV_per_atom": 5.04, "band_gap_eV": 0.68, "gap_is_direct": false, "least_direct_gap_eV": 0.7, "density_g_per_cm3": 6.76, "volume_Å3_per_atom": 20.53, "magnetic_order": "antiferromagnetic", "kind_of_order_is_decided_in_this_method": true, "net_moment_μB_per_formula_unit": 0.0, "formation_energy_with_spin_orbit_eV_per_atom": -2.244, "band_gap_with_spin_orbit_eV": 0.65, "dimensions_of_bonding": 3, "is_polar": false, "nearest_neighbours_Å": {"Ru–O": 1.88, "Ra–O": 2.64, "Ra–Cl": 3.23}, "neighbours": {"Ra1": "12 O (6 at 2.99, 3 at 3.03 and 3 at 3.04 Å) [RaO₁₂ anticuboctahedron]", "Ra2": "3 O at 2.64 Å and 4 Cl (1 at 3.32 and 3 at 3.59 Å)", "Ra3": "9 O (3 at 2.75 and 6 at 3.01 Å) and 1 Cl at 3.23 Å", "Ru1": "6 O at 1.99 Å [RuO₆ octahedron, angles 86 to 94°]", "Ru2": "6 O (3 at 1.88 and 3 at 2.11 Å) [RuO₆ octahedron, uneven bonds, angles 80 to 97°]", "O1": "2 Ru at 1.99 and 2.11 Å (80° apart) and 4 Ra (1 at 2.75, 2 at 2.99 and 1 at 3.04 Å)", "O2": "1 Ru at 1.88 Å and 4 Ra (1 at 2.64, 2 at 3.01 and 1 at 3.03 Å)", "Cl": "5 Ra (1 at 3.23, 1 at 3.32 and 3 at 3.59 Å)"}, "shortest_distances_of_other_pairs_Å": {"Ru–Ru": 2.64, "Ra–Ru": 3.5}, "lowest_mixture_of_other_formulas": [{"formula": "Ra5Ru2O9Cl2", "space_group": "Pnma", "share_of_atoms": 0.783, "formation_energy_eV_per_atom": -2.329, "structure_is_by_analogy": true}, {"formula": "RaRuO3", "space_group": "P6_3/mmc", "share_of_atoms": 0.217, "formation_energy_eV_per_atom": -1.977, "structure_is_by_analogy": true}], "energy_above_that_mixture_meV_per_atom": 7}, "structure": {"cell": {"a": 5.976, "c": 15.271}, "sites": [["Ra", "2d", "1/3", "2/3", 0.0766], ["Ra", "2d", "1/3", "2/3", 0.3593], ["Ra", "2d", "1/3", "2/3", 0.7884], ["Ru", "1a", 0, 0, 0], ["Ru", "2c", 0, 0, 0.1727], ["O", "6i", 0.1515, 0.8485, 0.9199], ["O", "6i", 0.157, 0.843, 0.2347], ["Cl", "2d", "1/3", "2/3", 0.5768]], "relaxed_in": "r²SCAN", "before_relaxation": {"source": "a guess, made by putting other elements into another crystal's structure, with its cell estimated from like compounds, by learned potentials and a fit to DFT's volumes", "space_group": "P-3m1", "cell": {"a": 5.933, "c": 15.256}, "sites": [["Ra", "2d", "1/3", "2/3", 0.0728], ["Ra", "2d", "1/3", "2/3", 0.3535], ["Ra", "2d", "1/3", "2/3", 0.7877], ["Ru", "1a", 0, 0, 0], ["Ru", "2c", 0, 0, 0.1675], ["O", "6i", 0.1566, 0.8434, 0.92], ["O", "6i", 0.159, 0.841, 0.2342], ["Cl", "2d", "1/3", "2/3", 0.572]]}}, "notes_on_the_results": {"notes": ["Through its 12 O, Ra1 shares faces with 8 Ra and 6 Ru, and corners with 6 Ra and 3 Ru. Through its 3 O and 4 Cl, Ra2 shares faces with 4 Ra, edges with 3 Ra, and corners with 7 Ra and 3 Ru. Through its 9 O and 1 Cl, Ra3 shares faces with 7 Ra and 3 Ru, and corners with 7 Ra and 3 Ru. Through its 6 O, Ru1 shares faces with 6 Ra and 2 Ru, and corners with 6 Ra. Through its 6 O, Ru2 shares faces with 6 Ra and 1 Ru, and corners with 6 Ra.", "The relaxed crystal is itself among the listed phases, one built by analogy with a form of Ba₆Ru₃O₁₂Cl₂.", "In its magnetic order, a distortion shifts atoms by up to 0.03 Å, which is averaged out in the structure that is given.", "Without a U, the gap in r²SCAN of a compound with moments on an open d shell can be several times too narrow."]}, "run_times": {"relaxation_and_ground_state": ["The learned potential PET-MAD, first guess at the structure, which DFT may not use (23 atoms): 13 s on 4 vCPUs (AMD EPYC).", "r²SCAN single point, 2 runs (23 atoms): 44 s (72 k-points, light settings) and 1.9 min (36 k-points, spin-polarised) on 4 vCPUs (Intel Xeon).", "r²SCAN single point, 19 runs (spin-polarised): from 45 s (23 atoms, 50 k-points, light settings) to 9.1 min (46 atoms, 96 k-points) on 16 vCPUs, summing to 48 min.", "r²SCAN relaxation, 6 runs (spin-polarised): from 85 s (46 atoms, 25 k-points, 2 steps) to 12 min (46 atoms, 25 k-points, 8 steps) on 16 vCPUs, summing to 37 min.", "r²SCAN single point with band energies, 3 runs (46 atoms, spin-polarised): from 4.1 min (15 k-points, bands at 11 k-points) to 18 min (96 k-points, bands at 40 k-points) on 16 vCPUs (Intel Xeon), summing to 38 min.", "r²SCAN+SOC single point with band energies (46 atoms, 15 k-points, bands at 11 k-points): 37 min on 16 vCPUs (Intel Xeon).", "Together these used 43 vCPU-hours."]}}